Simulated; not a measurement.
{"formula": "K3FeAs2", "space_group": "Ibam", "property": "magnetocrystalline anisotropy and orbital moments", "method": {"name": "r²SCAN with spin–orbit coupling, in the projected form, by second variation", "program": "dft", "known_error": "On insulators with first-row d³ or high-spin d⁵ ions in our tests, it missed the measured anisotropy by up to 0.35 meV per magnetic atom. On eight of those in the DFT code, second variation missed by up to 0.13 meV, which was half of that crystal's measured value, and gave the wrong sign for one with a tiny anisotropy. r²SCAN has no unique form for spins that can tilt. On 60 random magnets with small cells, in the DFT code but with older PAW data and coarser k-meshes, the spin–orbit part in its multicollinear form, which we trust less, differed from the projected form's by a median of 21%, and had the other sign for 6. In the projected form, second variation came within 10% of self-consistent runs for 56 of the 58 of those that had both."}, "notes": ["The anisotropy is for 0 K, and includes the dipolar energy. We haven't tested the orbital moments against measurements.", "The remaining notes are on the crystal's structure and ground state.", "r²SCAN puts the magnetic metals Cr, Fe and Co too low in energy beside many of their compounds, so one that has been made can seem unstable, most of all where that element is among its competing phases.", "r²SCAN's large moments can open a gap in a chalcogenide or pnictide of Fe, Co or Ni that is really a metal, as FeSe is, though a real gap may also be over twice as wide.", "r²SCAN+rVV10 can choose the wrong magnetic order, or give one to a crystal that really has none."], "caution": "Some of these results are doubtful; see the notes after them.", "structure": {"cell": {"a": 7.812, "b": 14.365, "c": 6.332}, "sites": [["K", "4a", 0, 0, 0.25], ["K", "8j", 0.2045, 0.3189, 0], ["Fe", "4b", 0.5, 0, 0.25], ["As", "8j", 0.1764, 0.5915, 0]], "relaxed_in": "r²SCAN+rVV10", "starting_structure": "a calculated one from the Alexandria database"}, "values": {"anisotropy_constant_MJ_per_m3": 0.12, "anisotropy_energy_meV_per_magnetic_atom": 0.13, "easy_axis": "b", "hard_axis": "c", "direction_is_clear_of_the_known_error": false, "orbital_moments_μB": {"spins along b": {"Fe": 0.066}, "spins along a": {"Fe": 0.063}}}, "ground_state": {"method": "r²SCAN+rVV10", "program": "dft", "energy_above_hull_meV_per_atom": 32, "magnetic_order": "antiferromagnetic"}, "notes_on_the_results": {"notes": ["In the calculated order, spins are opposed in all of the Fe–Fe pairs at 3.17 Å. The real crystal's pattern can be another.", "Spin–orbit coupling is added to the collinear state by second variation. In r²SCAN the spin moments within atomic spheres are Fe ±3.36 μB. Without spin–orbit coupling, and on a rough k-mesh, the gap is about 0.7 eV.", "The easiest direction comes out as b. Spins along a cost 0.129 meV per magnetic atom more, and along c, the hardest, 0.216. The barrier between the first two is K = 0.117 MJ/m³. In our tests on insulators semilocal functionals have missed by as much as this K, so which direction is easiest is in some doubt.", "In meV per magnetic atom, the energy along a less that along b is made of +0.129 from spin–orbit coupling in second variation and +0.001 from the dipolar fields between the atoms (without a sample's shape). Half the change in each element's spin–orbit energy is K +0.008, Fe +0.037, As +0.083. That splits what two elements cause together equally between them, and would add up to the first part if second order were exact.", "Orbital moments are means over a site's atoms, projected on orthogonalised (Löwdin) atomic orbitals, in second variation, and positive where parallel to the atom's spin.", "The dipolar part is summed over the spin density of the run without spin–orbit coupling. It leaves out each atom's field on itself, taking an atom to be all the points that lie nearest to it.", "In its projected form, r²SCAN sees the spin density only along the direction that is being tested, so a tilt of the spins away from that direction has no exchange field.", "The finest k-mesh has 240 points, with a smearing of 0.05 eV. The directions are compared by their free energies at that smearing. The PAW data and the cutoff, of 561 eV, are the defaults of the DFT code."]}, "run_times": {"this_property": ["r²SCAN single point (24 atoms, 30 k-points, spin-polarised): 47 s on 8 vCPUs (Intel Xeon).", "NumPy and SciPy, dipolar sum over the spin density: 25 s on 8 vCPUs (Intel Xeon).", "r²SCAN single point with force-theorem magnetic anisotropy, continued from the converged state, 2 runs (24 atoms, 30 k-points, spin-polarised): 4.1 min and 11 min (240-point k-mesh for the non-self-consistent bands) on 8 vCPUs (Intel Xeon).", "Together these used 2.2 vCPU-hours."]}}